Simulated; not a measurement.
{"material": "amorphous SiO₂/largely crystalline HfO₂ with an oxide layer of 50% Pa and 50% Ta, at 3.6×10¹⁴ cations/cm²", "family": "thinner and thicker dipole layers between amorphous silica and largely crystalline hafnia", "design": {"dopant": "Ta", "codopant": "Pa", "share": 50, "cations": 4}, "added_cations_1e14_per_cm2": {"Pa": 1.81, "Ta": 1.81}, "method": "Learned potentials made this structure. NEP89 quenched the two films, and PET-MAD relaxed them, and then, with every mass set to 25 u, melted the middle of the stack at 5000 K, held it at 3200 K for 4.5 ps, cooled it to 1400 K in 9 ps and then to 100 K, and relaxed it. r²SCAN at 500 eV (PAW, Γ point, dipole correction) then relaxed it for up to 12 steps, towards 0.12 eV/Å. Atoms tagged 0 stayed where the potentials put them, and those tagged 2 moved as one body. The undoped stacks' and crystalline oxides' values were calculated beforehand in the DFT code, with the same PAW files. A threshold shift is the vacuum step of a blank, which is the same stack with a layer of HfO₂, less this stack's. The blank's layer has as many cations as this one. What HSE06 adds to the blank is taken from a blank with eight. No cell was tested for whether bonds still join the silica to the hafnia.", "check_against_measurements": "At this dose the method failed its check. With La, Al and Y, mean shifts from the blank were 0.165 V off, where predicting no shift gives 0.166, though the three came out in the measured order. From the stack with no layer, which wasn't the check's zero, they were 0.05 V off. The measured values were interpolated or scaled from other doses, and the other elements and quantities are unchecked at this one. No measured shift was compared for Pa. Measured with Ta alone, in other stacks: about +0.1 V from a cap of unknown dose (Sato et al., VLSI Symposium 2008).", "limits": "There is no silicon channel, gate metal or fixed charge, and the layer was put at the interface by hand. The potentials have no explicit long-range electrostatics. PET-MAD's energies favour large dipoles more than r²SCAN's do, so it probably exaggerates differences between layers. The slab's free faces can set its gap. The melt's height is fixed by an assumed volume for each oxide, which the added thickness mostly repeats.", "note": "This is one small glass. Its step scatters from glass to glass by 0.6 to 1.2 V, depending on the layer, so only the mean of many is a prediction. A state's shares are as the DFT code divides it among the atoms, and another division would give other shares.", "zero_of_the_shifts": "The blank only adds HfO₂ to HfO₂, which should shift nothing, yet its vacuum step lies 0.21 ± 0.05 V from that of the stack with no layer, for an unknown cause. So the zero of these shifts is unsure by about that much, and those from the blank were mostly more negative than the measured ones.", "threshold_shift_of_all_cells_V": {"mean": -0.216, "standard_error": 0.064, "cells": 125, "mean_from_the_stack_with_no_layer": -0.003}, "r2SCAN": {"vacuum_step_hafnia_less_silica_eV": -0.876, "slab_gap_eV": 2.843, "highest_filled_state_shares": {"O": 0.95, "Si": 0.0, "Hf": 0.05, "Pa": 0.0, "Ta": 0.0}, "lowest_empty_state_shares": {"O": 0.1, "Si": 0.0, "Hf": 0.01, "Pa": 0.89, "Ta": 0.0}, "threshold_shift_V": -0.999, "largest_force_left_eV_per_angstrom": 0.313, "dopants": {"Pa": {"effective_coordination_number": 4.55, "oxygen_bond_angstrom": 2.123, "share_of_its_oxygens_on_Si": 0.27, "share_of_its_oxygens_on_Hf": 0.82}, "Ta": {"effective_coordination_number": 4.58, "oxygen_bond_angstrom": 1.91, "share_of_its_oxygens_on_Si": 0.5, "share_of_its_oxygens_on_Hf": 0.6}}, "Si_O_Si_bridges": 41, "oxygens_on_one_Si": 14, "O_O_bonds": 0}, "structure_from_the_learned_potentials": {"cell_angstrom": [10.5, 10.5, 28.0], "elements": "O Si Si Si O O O Si O O O Si Si O Si O Si Si Si O Si O O Si O O O Si Si O O O O O Si O O Si O O Si O O O O Si O O Si O O O O Si O Si O O O Si Si O O Si O O O O O O O O Hf O O Hf O O O O Hf O O Hf Hf O Hf O O O Hf O Hf O O O O O Hf O Hf O O O Hf O O Hf O O Hf Hf O O Hf O O O O Hf Hf O O O O Hf O Hf O O Hf O O O Hf O O O Hf O Hf O O Hf Pa O Ta O Pa O O O O O O Ta O O", "tags": "11100011111001000110111001011001110001011000001100101011000001110010000121212211121221122211111221212111221211112122221122111122221211222222112111111111111111", "positions_angstrom": [[6.127, 1.351, 15.312], [3.549, 4.738, 11.137], [6.383, 7.394, 9.1], [1.159, 3.825, 5.908], [6.919, 7.622, 5.923], [6.469, 1.469, 6.145], [10.289, 4.363, 9.949], [0.557, 4.813, 11.324], [1.113, 1.34, 14.672], [1.098, 10.186, 10.746], [1.735, 4.238, 14.473], [8.874, 3.632, 6.233], [10.361, 4.846, 8.408], [2.054, 5.313, 10.912], [3.841, 4.795, 5.712], [1.033, 4.197, 7.494], [7.846, 0.888, 6.822], [8.259, 1.153, 9.867], [4.377, 9.62, 10.016], [4.77, 3.497, 5.312], [6.139, 5.982, 11.666], [3.451, 3.656, 12.349], [1.61, 9.462, 13.287], [8.081, 8.376, 6.807], [1.217, 0.791, 8.144], [6.627, 6.727, 13.002], [1.856, 8.238, 7.325], [2.211, 10.117, 11.888], [0.426, 0.014, 9.318], [8.982, 2.022, 6.526], [10.392, 9.069, 8.777], [6.902, 6.48, 10.309], [5.376, 8.406, 9.818], [8.521, 8.456, 14.316], [2.26, 1.358, 7.042], [3.602, 4.779, 7.311], [3.718, 9.927, 8.535], [1.642, 10.273, 14.807], [2.317, 4.683, 5.119], [9.842, 1.101, 9.761], [7.344, 3.119, 11.824], [7.567, 8.204, 8.367], [1.594, 2.268, 5.893], [10.159, 4.002, 5.282], [4.715, 6.122, 5.39], [6.066, 3.047, 6.196], [6.118, 8.565, 15.567], [7.862, 2.65, 10.355], [0.318, 7.854, 7.801], [0.245, 6.421, 8.574], [6.453, 4.416, 11.708], [8.157, 9.908, 6.266], [3.337, 9.197, 11.194], [4.162, 3.597, 8.253], [0.746, 3.406, 12.182], [2.866, 4.082, 15.627], [7.372, 3.883, 5.671], [3.384, 2.216, 7.854], [7.768, 0.681, 8.408], [3.17, 9.232, 7.159], [5.41, 7.195, 6.4], [4.056, 3.964, 9.8], [0.696, 9.16, 15.538], [6.353, 0.406, 11.852], [5.585, 6.609, 7.915], [2.811, 0.039, 6.265], [5.177, 0.349, 10.706], [9.612, 7.793, 6.68], [8.996, 4.578, 7.556], [4.389, 8.449, 6.468], [5.712, 3.369, 7.768], [4.516, 5.998, 11.47], [4.17, 10.449, 22.452], [10.394, 0.123, 17.503], [5.642, 10.45, 21.067], [8.563, 0.157, 18.72], [2.877, 8.706, 22.824], [8.162, 6.948, 20.873], [7.587, 10.058, 17.069], [4.236, 5.247, 18.712], [0.465, 2.024, 17.238], [8.166, 3.449, 20.874], [9.452, 7.292, 16.974], [4.17, 3.449, 22.455], [6.754, 5.202, 21.359], [6.792, 8.523, 19.13], [10.44, 5.512, 16.546], [5.637, 6.95, 21.065], [0.071, 1.699, 22.875], [0.07, 8.7, 22.878], [7.345, 10.19, 14.919], [6.539, 4.864, 15.136], [8.113, 3.485, 18.82], [9.543, 2.088, 18.607], [9.367, 8.722, 18.994], [2.917, 10.45, 20.866], [5.318, 8.698, 22.88], [1.709, 8.566, 19.162], [9.422, 3.449, 22.455], [9.038, 5.864, 14.908], [1.504, 5.204, 21.353], [9.792, 3.482, 16.262], [3.064, 10.452, 15.557], [6.379, 1.944, 12.401], [1.507, 1.701, 21.352], [0.386, 6.952, 21.062], [3.972, 5.168, 15.981], [6.757, 1.699, 21.36], [1.706, 1.995, 18.84], [8.669, 1.212, 14.92], [7.185, 6.813, 14.892], [8.243, 6.906, 18.665], [5.642, 3.45, 21.068], [7.031, 3.449, 17.137], [1.506, 8.702, 21.351], [0.391, 10.451, 21.062], [0.068, 5.201, 22.878], [5.315, 5.201, 22.881], [6.8, 6.659, 17.092], [2.958, 3.596, 18.806], [9.42, 6.95, 22.455], [8.168, 10.443, 20.874], [1.737, 5.141, 19.305], [1.037, 6.508, 14.93], [1.852, 3.81, 16.936], [0.394, 8.632, 17.62], [2.915, 3.452, 20.871], [9.425, 10.447, 22.454], [8.128, 5.202, 22.828], [8.131, 1.702, 22.83], [5.584, 4.932, 17.233], [2.875, 5.206, 22.824], [4.944, 10.436, 17.653], [7.164, 1.654, 19.267], [6.755, 8.7, 21.358], [2.91, 6.959, 20.869], [0.389, 3.452, 21.062], [2.878, 1.702, 22.824], [4.167, 6.951, 22.453], [5.318, 1.699, 22.881], [2.817, 6.854, 18.762], [9.38, 5.154, 18.332], [8.128, 8.699, 22.831], [4.434, 1.295, 16.266], [10.349, 7.463, 13.814], [7.722, 0.124, 10.995], [2.094, 2.707, 13.3], [4.306, 7.765, 17.769], [7.856, 3.112, 15.037], [2.66, 1.078, 12.392], [6.938, 5.197, 19.213], [1.409, 6.777, 17.338], [8.431, 3.385, 12.997], [3.487, 2.683, 14.992], [10.373, 6.03, 12.163], [5.797, 8.822, 17.495], [4.401, 2.894, 17.528], [6.365, 9.998, 13.159]]}, "structure_after_r2SCAN": {"cell_angstrom": [10.5, 10.5, 28.0], "elements": "O Si Si Si O O O Si O O O Si Si O Si O Si Si Si O Si O O Si O O O Si Si O O O O O Si O O Si O O Si O O O O Si O O Si O O O O Si O Si O O O Si Si O O Si O O O O O O O O Hf O O Hf O O O O Hf O O Hf Hf O Hf O O O Hf O Hf O O O O O Hf O Hf O O O Hf O O Hf O O Hf Hf O O Hf O O O O Hf Hf O O O O Hf O Hf O O Hf O O O Hf O O O Hf O Hf O O Hf Pa O Ta O Pa O O O O O O Ta O O", "tags": "11100011111001000110111001011001110001011000001100101011000001110010000121212211121221122211111221212111221211112122221122111122221211222222112111111111111111", "positions_angstrom": [[6.112, 0.946, 15.225], [3.566, 4.806, 11.053], [6.398, 7.377, 9.096], [1.159, 3.825, 5.908], [6.919, 7.622, 5.923], [6.469, 1.469, 6.145], [10.297, 4.274, 9.902], [0.577, 4.691, 11.262], [1.031, 0.724, 15.18], [1.122, 10.168, 10.713], [1.654, 3.819, 14.422], [8.874, 3.632, 6.233], [10.361, 4.846, 8.408], [2.051, 5.303, 10.874], [3.841, 4.795, 5.712], [1.033, 4.197, 7.494], [7.846, 0.888, 6.822], [8.255, 1.1, 9.866], [4.358, 9.568, 10.011], [4.77, 3.497, 5.312], [6.15, 5.876, 11.591], [3.601, 3.7, 12.278], [1.478, 9.224, 13.215], [8.081, 8.376, 6.807], [1.217, 0.791, 8.144], [6.636, 6.481, 12.976], [1.856, 8.238, 7.325], [2.162, 9.924, 11.889], [0.425, 0.011, 9.309], [8.982, 2.022, 6.526], [10.392, 9.069, 8.777], [6.938, 6.434, 10.279], [5.398, 8.389, 9.816], [8.493, 8.082, 14.28], [2.26, 1.358, 7.042], [3.602, 4.779, 7.311], [3.718, 9.927, 8.535], [1.694, 9.778, 14.829], [2.317, 4.683, 5.119], [9.839, 1.078, 9.787], [7.28, 3.029, 11.766], [7.567, 8.204, 8.367], [1.594, 2.268, 5.893], [10.159, 4.002, 5.282], [4.715, 6.122, 5.39], [6.066, 3.047, 6.196], [6.048, 8.084, 15.418], [7.793, 2.579, 10.305], [0.318, 7.854, 7.801], [0.245, 6.421, 8.574], [6.329, 4.282, 11.564], [8.157, 9.908, 6.266], [3.314, 9.065, 11.162], [4.162, 3.597, 8.253], [0.902, 3.244, 11.994], [2.793, 3.619, 15.588], [7.372, 3.883, 5.671], [3.384, 2.216, 7.854], [7.768, 0.681, 8.408], [3.17, 9.232, 7.159], [5.41, 7.195, 6.4], [4.045, 3.952, 9.785], [0.876, 8.555, 15.525], [6.333, 0.287, 11.829], [5.585, 6.609, 7.915], [2.811, 0.039, 6.265], [5.126, 0.309, 10.714], [9.612, 7.793, 6.68], [8.996, 4.578, 7.556], [4.389, 8.449, 6.468], [5.712, 3.369, 7.768], [4.531, 6.047, 11.37], [4.043, 9.838, 22.305], [10.262, -0.486, 17.419], [5.516, 9.839, 20.92], [8.469, -0.409, 18.602], [2.751, 8.096, 22.677], [8.036, 6.338, 20.726], [7.492, 9.539, 16.938], [4.134, 4.684, 18.599], [0.387, 1.426, 17.028], [8.039, 2.838, 20.727], [9.358, 6.774, 16.81], [4.044, 2.839, 22.308], [6.628, 4.592, 21.212], [6.664, 7.973, 18.981], [10.349, 4.962, 16.414], [5.511, 6.34, 20.918], [-0.056, 1.088, 22.728], [-0.056, 8.09, 22.731], [7.289, 9.735, 14.817], [6.472, 4.408, 15.016], [8.023, 2.884, 18.675], [9.421, 1.501, 18.433], [9.253, 8.119, 18.904], [2.79, 9.84, 20.72], [5.191, 8.088, 22.733], [1.622, 7.976, 19.048], [9.295, 2.838, 22.308], [9.005, 5.428, 14.776], [1.377, 4.593, 21.206], [9.686, 2.96, 16.09], [3.254, 9.924, 15.18], [6.378, 1.821, 12.427], [1.381, 1.091, 21.205], [0.26, 6.342, 20.915], [3.886, 4.72, 15.908], [6.631, 1.089, 21.213], [1.674, 1.375, 18.592], [8.59, 0.765, 14.662], [7.167, 6.336, 14.87], [8.143, 6.355, 18.538], [5.515, 2.84, 20.921], [6.964, 2.933, 16.972], [1.38, 8.091, 21.204], [0.264, 9.84, 20.914], [-0.058, 4.59, 22.731], [5.189, 4.59, 22.734], [6.692, 6.179, 16.987], [2.852, 3.014, 18.681], [9.293, 6.34, 22.308], [8.041, 9.833, 20.728], [1.633, 4.536, 19.165], [0.996, 6.035, 14.818], [1.756, 3.293, 16.827], [0.298, 8.067, 17.556], [2.788, 2.841, 20.724], [9.298, 9.837, 22.307], [8.002, 4.592, 22.682], [8.004, 1.091, 22.683], [5.511, 4.4, 17.151], [2.748, 4.595, 22.677], [4.84, 9.931, 17.471], [7.045, 1.083, 19.11], [6.629, 8.089, 21.211], [2.784, 6.349, 20.722], [0.263, 2.842, 20.916], [2.752, 1.092, 22.676], [4.04, 6.341, 22.306], [5.192, 1.089, 22.734], [2.724, 6.263, 18.627], [9.265, 4.617, 18.176], [8.002, 8.089, 22.684], [4.406, 0.811, 16.111], [10.322, 7.129, 13.874], [7.705, 0.055, 10.968], [2.329, 2.635, 13.064], [4.186, 7.248, 17.631], [7.784, 2.652, 14.89], [2.652, 0.862, 12.449], [6.818, 4.608, 19.053], [1.294, 6.182, 17.244], [8.39, 3.269, 12.904], [3.443, 2.286, 14.813], [10.334, 5.828, 12.117], [5.68, 8.292, 17.344], [4.316, 2.415, 17.344], [6.318, 9.76, 13.039]]}, "run_times": ["melt and quench of 2 cells with the learned potential PET-MAD, 64 runs (158 atoms): 1,996 to 6,061 s each on 4 vCPUs (AMD EPYC, Intel Xeon).", "r²SCAN relaxation, 128 runs (158 atoms): 222 to 3,724 s each on 16 vCPUs (AMD EPYC, Intel Xeon).", "HSE06 single point, 4 runs (158 atoms): 370 to 707 s each on 16 vCPUs (AMD EPYC, Intel Xeon)."]}